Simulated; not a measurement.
{"formula": "Cr2Rh3Pt4", "space_group": "C2/m", "property": "altermagnetism and spin splitting", "method": {"name": "r²SCAN", "program": "dft", "known_error": "Its classing of a given order agreed with a second analysis for all 137 antiferromagnets in our tests, so it is as sure as the calculated order and structure."}, "notes": ["The values leave out spin–orbit coupling.", "The remaining notes are on the crystal's structure and ground state.", "r²SCAN puts the magnetic metals Cr, Fe and Co too low in energy beside many of their compounds, so one that has been made can seem unstable, most of all where that element is among its competing phases.", "r²SCAN can give a metal moments that are too large, or that the real one lacks, and can choose the wrong order."], "values": {"is_altermagnet": false, "largest_spin_moment_within_a_sphere_μB": 2.9}, "structure": {"cell": {"a": 8.637, "b": 3.859, "c": 8.169, "beta": 108.57}, "sites": [["Cr", "4i", 0.3336, 0, 0.7755], ["Rh", "2a", 0, 0, 0], ["Rh", "4i", 0.3327, 0, 0.4524], ["Pt", "4i", 0.003, 0, 0.6701], ["Pt", "4i", 0.3324, 0, 0.1096]], "relaxed_in": "r²SCAN", "starting_structure": "a calculated one from the Alexandria database"}, "ground_state": {"method": "r²SCAN", "program": "dft", "energy_above_hull_meV_per_atom": 47, "magnetic_order": "antiferromagnetic"}, "notes_on_the_results": {"notes": ["In the calculated order, spins are parallel out to 3.86 Å, and opposed in all of the Cr–Cr pairs at 4.68 Å and in all at 4.73 Å. The real crystal's pattern can be another.", "It isn't an altermagnet, since a translation takes one spin's atoms to the other's, which makes the two spins' bands the same at every k-point. None of the orders that were searched is one."]}}